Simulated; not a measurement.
{"formula": "K3Sc3ZrTe8", "space_group": "R-3m", "property": "electric field gradients and quadrupole couplings", "method": {"name": "r²SCAN+rVV10", "program": "dft", "known_error": "In our tests on 74 crystals, 83 quadrupole couplings of various elements lay typically 10% from the measured ones, and within 25% four times in five, though small ones can be far off."}, "notes": ["The gradients are for atoms at rest. Vzz is the tensor's principal value of largest size. A coupling is the size of eQVzz/h, for the isotope's tabulated quadrupole moment Q (Stone, IAEA, INDC(NDS)-0833, 2021). A site's number counts its element's sites in the structure's order.", "Spin–orbit coupling is left out, which can move the gradients at and beside Te. In our tests it moved some heavy elements' by next to nothing, and Bi's in Bi₂Se₃ by over half.", "The remaining notes are on the crystal's structure and ground state.", "Without spin–orbit coupling, a narrow gap in r²SCAN+rVV10 of a compound of Sb, Te, Hg or Tl can be too wide as well as too narrow.", "With spin–orbit coupling a gap in r²SCAN+rVV10 is usually too narrow, so it needn't be nearer the real one than the gap without."], "values": {"sites": {"K": {"Vzz_1e21_V_per_m2": -1.21, "asymmetry": 0.47, "isotope": "39K", "quadrupole_coupling_size_MHz": 1.76, "highest_NQR_line_MHz": 0.911}, "Sc": {"Vzz_1e21_V_per_m2": -0.61, "asymmetry": 0.72, "Vzz_axis": "along c", "isotope": "45Sc", "quadrupole_coupling_size_MHz": 3.26, "highest_NQR_line_MHz": 0.66}, "Zr": {"Vzz_1e21_V_per_m2": -0.93, "asymmetry": 0.0, "isotope": "91Zr", "quadrupole_coupling_size_MHz": 3.94, "highest_NQR_line_MHz": 1.18}, "Te1": {"Vzz_1e21_V_per_m2": -0.17, "asymmetry": 0.0}, "Te2": {"Vzz_1e21_V_per_m2": 3.71, "asymmetry": 0.55}}}, "structure": {"cell": {"a": 8.403, "c": 24.644}, "sites": [["K", "9d", 0.5, 0, 0.5], ["Sc", "9e", 0.5, 0, 0], ["Zr", "3a", 0, 0, 0], ["Te", "6c", 0, 0, 0.2665], ["Te", "18h", 0.1661, 0.8339, 0.5996]], "relaxed_in": "r²SCAN+rVV10", "starting_structure": "a calculated one from the Alexandria database"}, "ground_state": {"method": "r²SCAN+rVV10", "program": "dft", "energy_above_hull_meV_per_atom": 8, "magnetic_order": "none"}, "run_times": {"this_property": ["r²SCAN+rVV10 single point with electric field gradients (15 atoms, 108 k-points): 25 s on 16 vCPUs (Intel Xeon)."]}}